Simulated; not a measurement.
{"formula": "MoTe2", "space_group": "P-6m2", "property": "point defect", "of": {"defect": "N on Te's site", "site": ["Te", "2h", "1/3", "2/3", 0.0815]}, "method": {"name": "HSE06 supercell at one k-point, with the atoms held where r²SCAN+rVV10 left them after a search in PBEsol, and corrected for its size", "program": "VASP 6.6.1, with our DFT code for the band gap and the permittivities, and pydefect 0.10.1 for the correction", "known_error": "Only two deep acceptors' levels were checked, which were 0.06 and 0.13 eV deeper than measured."}, "notes": ["Only the nearest neighbours are listed, so longer bonds may be left out.", "The remaining notes are on the crystal's structure and ground state.", "Without spin–orbit coupling, a narrow gap in r²SCAN+rVV10 of a compound of Sb, Te, Hg or Tl can be too wide as well as too narrow."], "caution": "Some of these results are doubtful; see the notes after them.", "values": {"host_band_gap_eV": 1.28, "stable_charges": null, "transition_levels": [{"charges": "+1/0", "above_valence_band_eV": null, "below_conduction_band_eV": null}, {"charges": "0/-1", "above_valence_band_eV": 0.72, "below_conduction_band_eV": 0.56}]}, "structure": {"cell": {"a": 3.54, "c": 22.015}, "sites": [["Mo", "1a", 0, 0, 0], ["Mo", "2h", "1/3", "2/3", 0.3222], ["Te", "2g", 0, 0, 0.2406], ["Te", "2g", 0, 0, 0.4037], ["Te", "2h", "1/3", "2/3", 0.0815]], "relaxed_in": "r²SCAN+rVV10", "starting_structure": "a calculated one from the Alexandria database"}, "ground_state": {"method": "r²SCAN+rVV10", "program": "our DFT code", "energy_above_hull_meV_per_atom": 11, "magnetic_order": "none"}, "notes_on_the_results": {"notes": ["Charges from +1 to −1 were calculated, in a supercell of 81 atoms whose images lie 10.6 Å apart. There, at one mean-value k-point, away from Γ, VASP relaxed eight defect structures with PBEsol, and then, with r²SCAN+rVV10, the best at each charge that the defect held. A relaxation stops, often at its first step in the second functional, once it is predicted to gain under 4 meV more in the first or 8 meV in the second, and that gain is counted. One that runs out of steps may have up to 50 meV left. The size correction (after Kumagai and Oba) uses a static permittivity of 7.2 to 19.6 by axis. Of three sites it is on the one that is lowest at a charge of −1, by 0.02 and 0.07 eV in PBEsol. Its other charges were started only there, and on another site its levels may differ.", "VASP then ran HSE06 on three of the defect's structures and on the perfect cell, with the atoms held. Those are the states that were stable in r²SCAN or might become so, and the hybrid hasn't tested any other charge. The valence-band top is the perfect cell's highest level, moved by r²SCAN's step from its k-point to the true top, and the gap of 1.3 eV is HSE06's by our DFT code. These values leave out spin–orbit coupling, which narrows the ground state's gap by 0.02 eV.", "A carrier is widely spread in the hybrid. In so small a cell its exchange with itself and the size correction then make its level too deep, so that isn't settled.", "As the Fermi level rises through the gap, the defect's charge seems to go from +1 to 0, then −1. (+1/0) isn't settled, and came out 0.30 eV above the valence-band top and 0.98 eV below the conduction-band bottom. (0/−1) lies 0.72 eV above the valence-band top and 0.56 eV below the conduction-band bottom.", "Counting from the valence-band top, the study from r²SCAN+rVV10's energies, in the same gap, has (+1/0) at 0.18 eV; (0/−1) at 0.73 eV.", "At a charge of −1, it has 3 Mo at 1.99 Å, where Te had 3 Mo at 2.72 Å, and lies 0.9 Å off the site. At a charge of 0, with one unpaired electron and 51% of the atoms' spin on two Mo, it has 3 Mo at 1.99 Å, where Te had 3 Mo at 2.72 Å, and lies 1.0 Å off the site. At a charge of +1, it has 3 Mo at 1.96 to 2.00 Å, where Te had 3 Mo at 2.72 Å, and lies 1.0 Å off the site.", "At a charge of +1 a carrier has a wide orbital, which in so small a cell gains up to 0.06 eV too much by exchange with itself, so it may be bound that much less.", "The remaining notes are on the crystal's structure and ground state.", "The crystal lies 11 meV per atom above another structure of this formula, a measured one (COD 9009147) in space group P6_3/mmc."]}, "run_times": {"this_property": ["Our DFT code, r²SCAN single point, 2 runs (9 atoms): 6 s (49 k-points) and 12 s (242 k-points) on 4 vCPUs (AMD EPYC).", "Our DFT code, r²SCAN single point with band energies, 3 runs (9 atoms): from 11 s (128 k-points, bands at 4 k-points) to 22 s (162 k-points, bands at 75 k-points) on 4 vCPUs (AMD EPYC), summing to 47 s.", "Our DFT code, HSE06 single point with band energies (9 atoms, 128 k-points, bands at 3 k-points): 1.9 min on 16 vCPUs (AMD EPYC).", "Our DFT code, HSE06 single point (9 atoms, 128 k-points): 57 s on 16 vCPUs (AMD EPYC).", "Our DFT code, r²SCAN DFPT Γ-point phonons, permittivity and Born charges with their ground state (9 atoms, 162 k-points, further k-points of its own for the field's response): 67 s on 16 vCPUs (AMD EPYC).", "pydefect, finite-size charge corrections, 14 runs: 2 to 6 s each on 4 vCPUs, summing to 43 s.", "Its runs, timed or not, include those on the perfect crystal, and the semilocal search for the defect's structures."]}}